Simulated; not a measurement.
{"step": "CCCHCHCO* → CHCHCC* + CO*", "face": "Ir(100)", "about": "Part of a network of reactions for the thermal atomic layer deposition of Ir on itself. The slab was cut from the crystal at rev-vdW-DF2's lattice (a = 3.859 Å), and is 7.7 Å thick, with its lowest 60% of atoms held. In rev-vdW-DF2 its surface energy is 22% above that of the lowest face that was tried, (111). In rev-vdW-DF2's tests of this slab with Cl, CO and an adatom, a finer k-mesh than the energies' moved an energy of adsorption by up to 0.009 eV (0.5%), a wider cell (where the site was the same) by 0.02 eV (0.9%), and more held layers by 0.06 eV (3.3%), where the percentages are of those energies' mean size. This face is as it was cut. A real clean Ir(100) takes on a denser, nearly hexagonal top layer, which many adsorbates undo, and which wasn't calculated.", "method": "Plane-wave PAW DFT in our DFT code. rev-vdW-DF2 made the structures and vibrations, from starts that learned potentials proposed, and r²SCAN+rVV10, optB88-vdW and RPBE are single points on those structures. optB88-vdW is close kin to rev-vdW-DF2, so their agreement shows little, and RPBE has no dispersion, so it binds large fragments too weakly. A star marks what is adsorbed. Each fragment is alone in its cell on a clean face, where a film that grows is crowded and rough. Energies are electronic, with no zero-point energy unless they say so. The slab is Ir80, with its lowest 48 atoms held, in a cell of 1.19 nm² by 25 Å, with a dipole correction. Its k-mesh is 2×2 shifted for structures and 3×3 shifted for energies, which are extrapolated from a Gaussian smearing of 0.2 eV. Each energy had a search for lower electronic states. rev-vdW-DF2's also tested for a magnet, and the other methods have spin only where it found one. Wavenumbers are with the slab held still, so by the reduced mass the stretch of a bond to one of its atoms is too low, by up to about half where that atom is much the lighter. Reactants and products are each at their lowest found, and apart, from runs that aren't among those timed here. Atoms count as bonded within 1.22 times the sum of their covalent radii plus 0.1 Å, and hollows of different stacking aren't told apart.", "search": "The learned potential PET-MAD began 18 scans and 40 guesses with the bonds half made, and refined the lowest, which it also tried at 24 other places. Another learned potential climbed from 32 copies of the lowest tops. DFT tried 1 of the lowest paths, and a lower one may exist. Moves between sites and conformers are taken to be faster than the step. One calculator jumped between all these structures, which is the likely cause of any warning on its trajectory's energy.", "known_errors": ["Against 15 barriers of small molecules on Ru, Rh, Ir and NiAl, derived from measurements (three are those of functionals that match molecular beams, one of them RPBE), the mean absolute error was 0.41 eV (46% of the mean size) in rev-vdW-DF2, 0.50 (55%) in r²SCAN+rVV10, 0.35 (39%) in optB88-vdW and 0.16 (18%) in RPBE. On average rev-vdW-DF2 put the 7 from the gas 0.56 eV (77%) too low, the 5 splittings on the surface 0.29 eV (31%) too low and the 3 recombinations 0.28 eV (22%) too high. In rev-vdW-DF2, 29 differences between them of over 0.2 eV (0.87 on average) were 58% off, and 86% had the right sign. So rev-vdW-DF2 missed our pass mark (0.2 eV and 25%, with differences under 50% off and 85% right in sign). RPBE met it. Trends between faces are barely tested. No measured case had a halogen, a precursor or a large ligand, or was on Mo or a silicide.", "A random 162 steps were searched again on PET-MAD alone, about three times as hard and from another seed. In rev-vdW-DF2 its top was over 0.1 eV lower (about 14% of a typical barrier) in 24, and that much higher in 11. Only 10 of the lower ones were converged saddles that lead to the products, and those were at most 0.5 eV lower.", "As a test of the program alone, VASP made r²SCAN+rVV10 single points on the same structures for 1099 steps of smaller fragments without spin. Its barriers differed from our DFT code's by a mean 0.004 eV (0.6% of their mean size), and by at most 0.03."], "outcome": "The top is a saddle that was converged on DFT's forces, with a negative curvature along its mode. DFT relaxations from its two sides gave the structures before and after it. Those could stop at 0.05 eV/Å, so either may be a shelf and no true minimum.", "top_above_the_reactants_eV": {"rev-vdW-DF2": 0.36, "r²SCAN+rVV10": 0.3, "optB88-vdW": 0.39, "RPBE": 0.35, "range": "0.09 eV, 26% of their mean size (0.09 eV without RPBE)"}, "reaction_energy_eV": {"rev-vdW-DF2": -0.86, "r²SCAN+rVV10": -1.01, "optB88-vdW": -0.87, "RPBE": -0.96, "range": "0.15 eV, 16% of their mean size (0.15 eV without RPBE)", "signs": "agree"}, "rates": {"about": "By transition-state theory, at kT/h over the highest in free energy of the top and the two sides, with no tunnelling, diffusion or count of equivalent paths. Where two fragments meet, a constant is per site, and is to be multiplied by both coverages. The adsorbate's atoms vibrate harmonically on a rigid slab, with imaginary modes and those under 50 cm⁻¹ raised to that, which understates the entropy of what is loosely bound.", "°C": [200, 300, 400], "forward": {"rev-vdW-DF2_zero_point_change_to_the_top_eV": -0.06, "rev-vdW-DF2_prefactor_over_the_top_at_300_°C_per_s": "9.8e+12", "log10_rate_constant_per_s": {"rev-vdW-DF2": [9.7, 10.4, 10.8], "r²SCAN+rVV10": [10.4, 10.9, 11.2], "optB88-vdW": [9.4, 10.1, 10.6], "RPBE": [9.9, 10.5, 10.9], "range": [1.0, 0.8, 0.6], "range_without_RPBE": [1.0, 0.8, 0.6]}}, "backward": {"rev-vdW-DF2_zero_point_change_to_the_top_eV": -0.01, "rev-vdW-DF2_prefactor_over_the_top_at_300_°C_per_s": "1.7e+12", "log10_rate_constant_per_s": {"rev-vdW-DF2": [-0.7, 1.6, 3.2], "r²SCAN+rVV10": [-1.6, 0.8, 2.5], "optB88-vdW": [-1.0, 1.3, 2.9], "RPBE": [-1.6, 0.8, 2.5], "range": [0.9, 0.8, 0.7], "range_without_RPBE": [0.9, 0.8, 0.7]}}}, "in_rev-vdW-DF2": {"apart": {"CCCHCHCO*": "C to 2 Ir (×2); C to 1 Ir (×3)", "CHCHCC*": "C to 2 Ir (×3); C to 1 Ir", "CO*": "C to 1 Ir"}, "along_the_path": {"before": {"eV_against_the_top_on_the_structures_mesh": -0.39, "parting_C5–C7_Å": 1.51, "bonded": "C to 2 Ir (×2); C to 1 Ir (×3)"}, "top": {"eV_against_the_top_on_the_structures_mesh": 0.0, "parting_C5–C7_Å": 1.73, "bonded": "C to 2 Ir (×3); C to 1 Ir (×2)"}, "after": {"eV_against_the_top_on_the_structures_mesh": -1.17, "parting_C5–C7_Å": 3.02, "bonded": "C to 2 Ir (×4); C to 1 Ir"}}, "at_the_top": {"bonds_to_the_slab_Å": {"C1–Ir(s)": [2.01, 2.03], "C2–Ir(s)": [2.02, 2.16], "C3–Ir(s)": [2.22], "C5–Ir(s)": [2.15, 2.4], "C7–Ir(s)": [1.91]}, "own_bonds_Å": {"C1–C2": 1.42, "C2–C3": 1.44, "C3–H4": 1.1, "C3–C5": 1.5, "C5–H6": 1.1, "C5–C7": 1.73, "C7–O8": 1.18}, "bader_charge_e": -0.73, "bader_charges_e": {"C1": -0.28, "C2": -0.26, "C3": -0.03, "H4": 0.09, "C5": -0.2, "H6": 0.09, "C7": 0.91, "O8": -1.06}, "work_function_eV": {"clean": 5.81, "with_it": 5.54}, "d_band_centre_of_the_bonded_atoms_when_clean_eV": -2.02, "largest_move_of_a_slab_atom_Å": 0.2, "wavenumbers_cm-1": "341i 69 144 215 301 361 403 410 431 458 495 536 611 655 832 874 939 1025 1144 1218 1349 1827 2996 3034", "structure_Å": "C1 0.00 0.00 1.19; C2 -0.14 1.39 1.48; C3 0.65 2.46 2.01; H4 1.35 2.27 2.83; C5 0.26 3.89 1.80; H6 0.63 4.60 2.55; C7 -1.43 4.11 2.07; O8 -1.95 4.01 3.13; Ir(s) 1.36 -1.02 0.11; Ir(s) -1.37 -1.02 0.10; Ir(s) 1.46 1.73 0.08; Ir(s) -1.51 1.68 0.03; Ir(s) 1.39 4.43 0.05; Ir(s) -1.43 4.44 0.19"}}, "run_times": ["a search for a fragment's poses with the learned potential PET-MAD (88 atoms): 822 s on 16 vCPUs (AMD EPYC).", "a search for a step's saddles with the learned potential PET-MAD (88 atoms): 1,329 s on 16 vCPUs (AMD EPYC).", "rev-vdW-DF2 search for a saddle and its ends in our DFT code, with the learned potential PET-MAD choosing the steps (88 atoms): 919 s on 16 vCPUs (Intel Xeon).", "rev-vdW-DF2 relaxation of a slab in our DFT code (80 atoms): 58 s on 16 vCPUs (Intel Xeon).", "rev-vdW-DF2 single point on a slab in our DFT code, with a search for lower electronic states, 3 runs (80 to 88 atoms): 29 to 641 s each on 16 vCPUs (AMD EPYC).", "r²SCAN+rVV10 single point on a slab in our DFT code, with a search for lower electronic states, 2 runs (80 to 88 atoms): 193 to 196 s each on 16 vCPUs (AMD EPYC).", "optB88-vdW single point on a slab in our DFT code, with a search for lower electronic states, 2 runs (80 to 88 atoms): 49 to 117 s each on 16 vCPUs (AMD EPYC).", "RPBE single point on a slab in our DFT code, with a search for lower electronic states, 2 runs (80 to 88 atoms): 56 s each on 16 vCPUs (AMD EPYC).", "searches for saddles and their ends with a learned potential, and not DFT (88 atoms): 15 s on one shared H100.", "rev-vdW-DF2 force constants of an adsorbate by finite differences in our DFT code, 2 runs (88 atoms): 549 to 558 s each on 16 vCPUs (AMD EPYC)."]}